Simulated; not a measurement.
{"molecule": "Co(tBu-dad)", "what": "How (1,4-di-tert-butyl-1,4-diazabutadiene)cobalt ionises, takes up an electron and breaks into ions, in the gas", "formula": "C10H20CoN2", "ligands": {"tBu-dad": "1,4-di-tert-butyl-1,4-diazabutadiene"}, "about": "Each species is calculated as one molecule in vacuum, in its lowest form found. Molecules are chosen to fill series, and some have never been made.", "series": ["The ions of CoL (L neutral), in the gas", "Ions by the loss of L from CoL (L neutral), in the gas"], "method": {"program": "PySCF 2.15.1, with density fitting. Our own code converges most of its orbitals, by direct minimisation, moves the atoms, and does some of its sums in a faster order.", "structures": "Relaxed in ωB97X-D3(BJ) and def2-TZVP (def2-SVP on C and H past 12 atoms), with core potentials beyond Kr, and with diffuse s and p functions for an anion. Differences of its forces gave the harmonic vibrations. Hirshfeld's charges and spins rest on spherical, spin-restricted Hartree–Fock atoms in their ground configurations, with fractional fillings.", "search": "A neutral's shapes, conformers and spins were searched with the learned potential OrbMol-v2, and then with DFT. Each ion was relaxed in its likely spins, first in def2-SVP, from the neutral's structure, from forms that the potential proposed and, with up to 8 atoms, from stretched and bent ones. It's the lowest form that any start reached, even if its bonds changed. Other isomers weren't searched for, and may lie lower.", "energies": "Differences of single points on those structures, with all electrons and scalar relativity (X2C), in x2c-TZVPPall with diffuse s, p and d functions (on H, x2c-TZVPall with a diffuse s). Each electronic state is the lowest found in ωB97X-D3(BJ), and the other methods start from it. Open shells are unrestricted, and so is a singlet where that was found to lower it. The main method is ωB97M-V, whose VV10 term is added after convergence, and B2GP-PLYP is a double hybrid. Each species has the spin that is lowest in ωB97M-V, unless all three other functionals put another lower. PBE0, and r²SCAN more so, tend to spread a hole or an extra electron too widely, which makes such ions too stable. An anion counts only if it holds its electron, in ωB97M-V and at its own structure, since the energy of one that doesn't depends on the basis.", "shared_terms": "Every method's value includes the same spin–orbit shift, from two-component X2C with Boettger's screening, in a split-valence basis, with 30% exact and 70% non-collinear Slater exchange, whose spin part is scaled where a transition metal's spin would otherwise change. In tests that scaling itself lowered a state by up to 0.14 eV (2% of an ionisation energy), and which states had it isn't recorded. The shift can also miss much of a degenerate level's lowering, which matters most in small radicals of heavy metals. Adiabatic values and thresholds are for 0 K, with the same unscaled zero-point energies. Vertical ones have none. An affinity is positive where the anion lies below the neutral.", "neutrals_whose_search_was_refined_in_PBE0-D3(BJ)_in_dft": ["Co(tBu-dad)", "tBu-dad"]}, "checks_against_measurements": ["On 24 measured vertical ionisation energies of transition metals' compounds (d⁰ and d¹⁰ halides and oxides, metallocenes and two carbonyls), ωB97M-V is off by a mean of 0.22 eV (2.3%), which passes the limit of 5% that was set beforehand, as do its trends. It had no case like this one, so this counts as unchecked.", "On 23 measured adiabatic ionisation energies of transition metals' compounds (small oxides, carbonyls, Cp compounds and three monofluorides), ωB97M-V is off by a mean of 0.22 eV (2.9%), which passes the limit of 5% that was set beforehand, as do its trends. It had no case like this one, so this counts as unchecked.", "On 36 measured adiabatic electron affinities of transition metals' compounds (mostly oxides and carbonyls, with only two halides), ωB97M-V is off by a mean of 0.20 eV (9.8%), which passes the limit of 12% that was set beforehand, as do its trends. It had no case like this one, so this counts as unchecked.", "On 14 measured vertical detachment energies (two thirds of them of metal halides' closed-shell anions), ωB97M-V is off by a mean of 0.13 eV (2.7%), but that is too few to judge. It gave no value for 1 more. Its mean signed error is -2.0%, and its largest is 0.22 eV. Its differences between related molecules are 17% off, and 5 of the 5 that are clearly not zero have the right sign. The other methods' mean errors are PBE0-D3(BJ) 11.1% on 14, r²SCAN-D4 15.0% on 14, B2GP-PLYP-D3(BJ) 5.4% on 14, CCSD(T) 1.2% on 14.", "On 16 measured thresholds of dissociative ionisation (of halomethanes, three hydrides and three carbonyls), ωB97M-V is off by a mean of 0.25 eV (2.1%), which passes the limit of 3% that was set beforehand, as do its trends. It had no case like this one, so this counts as unchecked.", "Vertical affinities and the other thresholds have no check of their own."], "check_of_the_search": "120 of these molecules, of up to 25 atoms, were drawn at random and calculated again from other starts, with twice the search. Of 63 main-group ones, 59 kept their ionisation energies and adiabatic affinity within 0.05 eV (about 0.5% of an ionisation energy), and in 1 a value changed by over 0.2 eV or only one search found the ion. Of 57 with a transition metal, 54 kept their ionisation energies and adiabatic affinity within 0.05 eV (about 0.5% of an ionisation energy), and in none a value changed by over 0.2 eV or only one search found the ion.", "check_in_a_second_code": "Psi4 1.11 repeated ωB97M-V's single points for 56 small molecules drawn at random, from its own first guess and with no search for the electronic state. Of 99 adiabatic ionisation energies and affinities, 88 agree within 0.02 eV (about 0.2% of an ionisation energy, or 1% of an affinity), and 9 differ by over 0.1 eV. In 8 of those Psi4's total energies are the higher, as they would be if it stopped in a higher state. The median difference is 0.3 meV. ", "doubts": ["Some of these results are doubtful; see the notes after them."], "ionisation": {"vertical_ionisation_energy": {"eV": {"ωB97M-V": 5.53, "PBE0-D3(BJ)": 5.44, "r²SCAN-D4": 5.47, "B2GP-PLYP-D3(BJ)": 6.04}, "agreement": "They agree on its sign, and span 0.60 eV (11% of ωB97M-V's).", "of_which_eV": {"spin–orbit": 0.0}}, "adiabatic_ionisation_energy": {"eV": {"ωB97M-V": 5.2, "PBE0-D3(BJ)": 5.28, "r²SCAN-D4": 5.39, "B2GP-PLYP-D3(BJ)": 5.19}, "agreement": "They agree on its sign, and span 0.20 eV (4% of ωB97M-V's).", "of_which_eV": {"zero-point": 0.07, "spin–orbit": 0.0}}, "the_ion's_relaxation_from_the_neutral's_structure_in_ωB97M-V_eV": -0.39, "the_orbital_that_is_emptied_in_ωB97M-V": {"percent_on": {"N 2p": 50, "C 2p": 42, "beyond the free atoms' filled and partly filled shells": 6}, "rms_radius_Å": 1.9, "without_that_electron_it_is_a": "triplet"}}, "attachment": {"vertical_electron_affinity": {"eV": {"ωB97M-V": 0.5, "PBE0-D3(BJ)": 0.69, "r²SCAN-D4": 0.77, "B2GP-PLYP-D3(BJ)": 0.35}, "agreement": "They agree on its sign, and span 0.42 eV (84% of ωB97M-V's).", "of_which_eV": {"spin–orbit": 0.0}}, "adiabatic_electron_affinity": {"eV": {"ωB97M-V": 0.8, "PBE0-D3(BJ)": 0.94, "r²SCAN-D4": 0.99, "B2GP-PLYP-D3(BJ)": 0.63}, "agreement": "They agree on its sign, and span 0.36 eV (45% of ωB97M-V's).", "of_which_eV": {"zero-point": 0.04, "spin–orbit": 0.0}}, "anion's_vertical_detachment_energy": {"eV": {"ωB97M-V": 0.96, "PBE0-D3(BJ)": 1.03, "r²SCAN-D4": 1.03, "B2GP-PLYP-D3(BJ)": 0.77}, "agreement": "They agree on its sign, and span 0.26 eV (27% of ωB97M-V's).", "of_which_eV": {"spin–orbit": 0.0}}, "the_ion's_relaxation_from_the_neutral's_structure_in_ωB97M-V_eV": -0.26, "the_extra_electron's_orbital_in_the_relaxed_anion_in_ωB97M-V": {"percent_on": {"Co 4s": 60, "N 2p": 5, "N 2s": 4, "beyond the free atoms' filled and partly filled shells": 25}, "rms_radius_Å": 2.1, "without_that_electron_it_is_a": "quartet"}}, "breaking": {"a_threshold_is": "The least energy that an electron has to bring, for two parts at rest in their lowest forms. An ion can appear later than that, since no barrier or rate of breaking is calculated, and attachment happens only at the molecule's resonances, which aren't calculated either. A negative threshold means that the step gives out energy. To break a bond into neutrals or an ion pair, an electron usually has to excite the molecule first, which can take several eV more than the energy given. Only the breaks that are listed were calculated, and another, such as one within a ligand or the loss of H2 or HX, may need less.", "breaks": [{"parts": [{"species": "Co", "name": "cobalt atom", "spins": {"Co": "quartet", "Co⁺": "triplet", "Co⁻": "triplet"}, "in_ωB97M-V_eV": {"adiabatic ionisation energy": 7.25, "adiabatic electron affinity": 1.0}}, {"species": "tBu-dad", "name": "1,4-di-tert-butyl-1,4-diazabutadiene", "spins": {"tBu-dad": "singlet", "tBu-dad⁺": "doublet", "tBu-dad⁻": "doublet"}, "in_ωB97M-V_eV": {"adiabatic ionisation energy": 8.34, "adiabatic electron affinity": 0.17}, "notes": ["In ωB97M-V the form found of tBu-dad⁺ lies 0.15 eV above (CH3)2CNCHCHNC(CH3)3⁺ (rearranged) and CH3, so it's at best metastable, and a loose complex of those would be lower."]}], "thresholds": [{"bond dissociation energy at 0 K": "Co(tBu-dad) → Co + tBu-dad", "eV": {"ωB97M-V": 2.1, "PBE0-D3(BJ)": 2.1, "r²SCAN-D4": 2.35, "B2GP-PLYP-D3(BJ)": 2.08}, "agreement": "They agree on its sign, and span 0.27 eV (13% of ωB97M-V's).", "of_which_eV": {"zero-point": 0.0, "spin–orbit": 0.0}}, {"dissociative ionisation": "e⁻ + Co(tBu-dad) → Co⁺ + tBu-dad + 2 e⁻", "eV": {"ωB97M-V": 9.35, "PBE0-D3(BJ)": 9.72, "r²SCAN-D4": 10.33, "B2GP-PLYP-D3(BJ)": 9.5}, "agreement": "They agree on its sign, and span 0.98 eV (10% of ωB97M-V's).", "of_which_eV": {"zero-point": 0.0, "spin–orbit": -0.06}, "dissociation_energy_of_Co(tBu-dad)⁺_into_these_in_ωB97M-V_eV": 4.14}, {"dissociative ionisation": "e⁻ + Co(tBu-dad) → Co + tBu-dad⁺ + 2 e⁻", "eV": {"ωB97M-V": 10.44, "PBE0-D3(BJ)": 10.23, "r²SCAN-D4": 10.37, "B2GP-PLYP-D3(BJ)": 10.46}, "agreement": "They agree on its sign, and span 0.23 eV (2% of ωB97M-V's).", "of_which_eV": {"zero-point": -0.05, "spin–orbit": 0.0}, "dissociation_energy_of_Co(tBu-dad)⁺_into_these_in_ωB97M-V_eV": 5.23}, {"dissociative attachment": "e⁻ + Co(tBu-dad) → Co⁻ + tBu-dad", "eV": {"ωB97M-V": 1.1, "PBE0-D3(BJ)": 1.23, "r²SCAN-D4": 1.44, "B2GP-PLYP-D3(BJ)": 1.21}, "agreement": "They agree on its sign, and span 0.34 eV (31% of ωB97M-V's).", "of_which_eV": {"zero-point": 0.0, "spin–orbit": 0.0}, "dissociation_energy_of_Co(tBu-dad)⁻_into_these_in_ωB97M-V_eV": 1.9}, {"dissociative attachment": "e⁻ + Co(tBu-dad) → Co + tBu-dad⁻", "eV": {"ωB97M-V": 1.93, "PBE0-D3(BJ)": 1.81, "r²SCAN-D4": 1.92, "B2GP-PLYP-D3(BJ)": 1.98}, "agreement": "They agree on its sign, and span 0.17 eV (9% of ωB97M-V's).", "of_which_eV": {"zero-point": -0.13, "spin–orbit": 0.0}, "dissociation_energy_of_Co(tBu-dad)⁻_into_these_in_ωB97M-V_eV": 2.73}, {"ion pair": "e⁻ + Co(tBu-dad) → Co⁺ + tBu-dad⁻ + e⁻", "eV": {"ωB97M-V": 9.18, "PBE0-D3(BJ)": 9.43, "r²SCAN-D4": 9.9, "B2GP-PLYP-D3(BJ)": 9.4}, "agreement": "They agree on its sign, and span 0.72 eV (8% of ωB97M-V's).", "of_which_eV": {"zero-point": -0.13, "spin–orbit": -0.06}}]}], "notes": ["In ωB97M-V the lowest dissociative ionisation here is e⁻ + Co(tBu-dad) → Co⁺ + tBu-dad + 2 e⁻, at 9.35 eV. It's the lowest in the other methods too.", "In ωB97M-V the lowest dissociative attachment here is e⁻ + Co(tBu-dad) → Co⁻ + tBu-dad, at 1.10 eV. It's the lowest in the other methods too."]}, "structures": [{"species": "Co(tBu-dad)", "spin": "quartet", "⟨S²⟩_in_ωB97M-V": 3.79, "spins_relaxed": ["doublet", "quartet", "sextet"], "electronic_energies_of_other_low_spins_over_this_one_eV": {"doublet": {"ωB97M-V": -0.03, "PBE0-D3(BJ)": 0.02, "r²SCAN-D4": 0.04, "B2GP-PLYP-D3(BJ)": 0.7, "note": "This is a mixture of spins (⟨S²⟩ is 1.79 in ωB97M-V), so the pure doublet's gap may differ much."}}, "in_ωB97X-D3(BJ)": {"parts": [{"part": "Co", "count": 1, "Hirshfeld_charge_e": 0.18, "Hirshfeld_spin": 2.01}, {"part": "tBu-dad", "count": 1, "distances_Å": {"Co–N": [1.967, 1.967]}, "Hirshfeld_charge_e": -0.18, "Hirshfeld_spin": 0.99}], "angles_degrees": {"N–Co–N": [88]}, "zero_point_energy_eV": 7.866, "atoms_Å": "Co 0.000 0.000 0.000; C 0.180 -2.882 1.447; C -1.036 -2.164 2.043; C -2.300 -2.997 1.779; C -0.827 -1.972 3.553; N -1.116 -0.862 1.371; C -2.107 -0.014 1.649; C -2.155 1.235 0.996; N -1.228 1.534 0.084; C -1.261 2.820 -0.620; C -2.537 2.931 -1.469; C -1.175 3.992 0.371; C -0.034 2.839 -1.538; H 1.091 -2.284 1.615; H 0.046 -3.017 0.361; H 0.329 -3.874 1.901; H -2.462 -3.111 0.696; H -2.210 -3.999 2.228; H -3.193 -2.516 2.207; H -0.698 -2.942 4.060; H -1.689 -1.463 4.011; H 0.068 -1.358 3.738; H -2.882 -0.261 2.386; H -2.963 1.935 1.242; H -3.437 2.925 -0.835; H -2.541 3.864 -2.056; H -2.606 2.079 -2.164; H -1.131 4.955 -0.163; H -2.050 4.017 1.038; H -0.274 3.896 0.996; H -0.076 1.992 -2.243; H 0.022 3.772 -2.122; H 0.889 2.752 -0.941"}}, {"species": "Co(tBu-dad)⁺", "spin": "triplet", "⟨S²⟩_in_ωB97M-V": 2.02, "spins_relaxed": ["singlet", "triplet", "quintet"], "starts_relaxed": {"by the learned potential": 66, "by DFT": 7}, "in_ωB97X-D3(BJ)": {"parts": [{"part": "Co", "count": 1, "Hirshfeld_charge_e": 0.35, "Hirshfeld_spin": 1.96}, {"part": "tBu-dad", "count": 1, "distances_Å": {"Co–N": [2.017, 2.018]}, "Hirshfeld_charge_e": 0.65, "Hirshfeld_spin": 0.04}], "angles_degrees": {"N–Co–N": [83]}, "zero_point_energy_eV": 7.932, "atoms_Å": "Co 0.000 0.000 0.000; C -1.065 -3.146 0.712; C -1.080 -2.205 1.922; C -2.194 -2.589 2.894; C 0.283 -2.215 2.626; N -1.228 -0.842 1.362; C -2.163 -0.039 1.675; C -2.175 1.304 1.027; N -1.257 1.567 0.187; C -1.137 2.853 -0.538; C -1.219 2.494 -2.027; C -2.217 3.867 -0.164; C 0.257 3.390 -0.192; H -0.261 -2.872 0.008; H -2.025 -3.116 0.174; H -0.883 -4.181 1.038; H -3.183 -2.577 2.409; H -2.019 -3.611 3.258; H -2.218 -1.928 3.774; H 0.505 -3.223 3.005; H 0.296 -1.515 3.475; H 1.090 -1.934 1.929; H -2.953 -0.286 2.393; H -2.969 2.011 1.293; H -2.203 2.072 -2.279; H -1.059 3.393 -2.641; H -0.442 1.760 -2.300; H -2.058 4.791 -0.737; H -3.226 3.500 -0.408; H -2.178 4.131 0.904; H 1.040 2.660 -0.460; H 0.457 4.314 -0.754; H 0.340 3.613 0.883"}}, {"species": "Co(tBu-dad)⁻", "spin": "quintet", "⟨S²⟩_in_ωB97M-V": 6.01, "spins_relaxed": ["singlet", "triplet", "quintet"], "electronic_energies_of_other_low_spins_over_this_one_eV": {"triplet": {"ωB97M-V": 0.06, "PBE0-D3(BJ)": 0.25, "r²SCAN-D4": 0.29, "B2GP-PLYP-D3(BJ)": 0.3, "note": "This is a mixture of spins (⟨S²⟩ is 2.68 in ωB97M-V), so the pure triplet's gap may differ much."}}, "starts_relaxed": {"by the learned potential": 48, "by DFT": 5}, "in_ωB97X-D3(BJ)": {"parts": [{"part": "Co", "count": 1, "Hirshfeld_charge_e": -0.04, "Hirshfeld_spin": 3.45}, {"part": "tBu-dad", "count": 1, "distances_Å": {"Co–N": [1.94, 1.94]}, "Hirshfeld_charge_e": -0.96, "Hirshfeld_spin": 0.55}], "angles_degrees": {"N–Co–N": [86]}, "zero_point_energy_eV": 7.824, "atoms_Å": "Co 0.000 0.000 0.000; C -2.686 1.553 0.969; C -2.717 0.124 1.523; C -2.784 0.202 3.063; C -3.984 -0.577 0.989; N -1.509 -0.562 1.081; C -1.335 -1.883 1.477; C -0.204 -2.517 1.066; N 0.687 -1.792 0.282; C 1.903 -2.464 -0.159; C 2.766 -2.901 1.043; C 2.716 -1.476 -1.003; C 1.576 -3.694 -1.032; H -3.583 2.119 1.276; H -2.636 1.536 -0.132; H -1.791 2.084 1.328; H -1.882 0.706 3.445; H -2.821 -0.804 3.511; H -3.675 0.761 3.401; H -4.061 -1.607 1.370; H -4.900 -0.034 1.282; H -3.940 -0.629 -0.111; H -2.078 -2.398 2.097; H -0.005 -3.558 1.344; H 3.004 -2.023 1.664; H 3.711 -3.370 0.713; H 2.230 -3.625 1.677; H 2.966 -0.581 -0.411; H 2.128 -1.139 -1.872; H 3.653 -1.937 -1.365; H 1.002 -4.444 -0.466; H 0.964 -3.382 -1.893; H 2.496 -4.179 -1.406"}}], "notes_on_the_results": {"doubts": ["The methods disagree on the spin of Co(tBu-dad): the doublet is lower in ωB97M-V, by up to 0.03 eV. The relaxed Co(tBu-dad) is taken as the quartet in every method.", "The triplet of Co(tBu-dad)⁻ lies too close to its quintet to be sure of its spin.", "In ωB97M-V, Co(tBu-dad)⁺ at the neutral's structure is a mixture of spins (⟨S²⟩ is 2.24, against 2.00 for a pure triplet), and no energy is corrected for that.", "In B2GP-PLYP-D3(BJ), Co(tBu-dad)⁺ at the neutral's structure slid away from the electronic state that it started in.", "The lowest state of Co(tBu-dad)⁻ at the neutral's structure differs from the neutral's by more than one electron's orbital, so a spectrum's first strong band may be another's."]}, "run_times": ["ωB97X-D3(BJ) relaxations of a neutral species, with its vibrations, and its single points in four functionals and with spin–orbit coupling, and its ions at that structure, its Hartree–Fock orbitals and its dipole in small fields, in PySCF, 2 runs (32 to 33 atoms): 1,728 to 10,590 s each on 16 vCPUs (AMD EPYC).", "search over the ions' shapes, conformers and spins, with the learned potential OrbMol-v2, 2 runs (32 to 33 atoms): 296 to 446 s each on 4 vCPUs (AMD EPYC).", "ωB97X-D3(BJ) relaxations of a cation, with its vibrations, and its single points in four functionals and with spin–orbit coupling, in PySCF, 2 runs (32 to 33 atoms): 2,432 to 7,154 s each on 16 vCPUs (AMD EPYC).", "ωB97X-D3(BJ) relaxations of an anion, with its vibrations, and its single points in four functionals and with spin–orbit coupling, in PySCF, 2 runs (32 to 33 atoms): 2,198 to 7,861 s each on 16 vCPUs (AMD EPYC).", "ωB97X-D3(BJ) relaxations of a neutral species, with its vibrations, and its single points in four functionals and with spin–orbit coupling, and its ions at that structure, its Hartree–Fock orbitals and its dipole in small fields, in PySCF (1 atoms): 77 s on 4 vCPUs (AMD EPYC).", "ωB97X-D3(BJ) relaxations of a cation, with its vibrations, and its single points in four functionals and with spin–orbit coupling, in PySCF (1 atoms): 26 s on 4 vCPUs (AMD EPYC).", "ωB97X-D3(BJ) relaxations of an anion, with its vibrations, and its single points in four functionals and with spin–orbit coupling, in PySCF (1 atoms): 38 s on 4 vCPUs (AMD EPYC)."]}